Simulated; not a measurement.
{"film": "amorphous InGaZnO₄ (cooled at 270 K/ps)", "defect": "one F in place of an O", "series": "F atoms in place of O in amorphous InGaZnO₄ (cooled at 270 K/ps), from site to site", "method": "Plane-wave PAW DFT in our DFT code, at the one k-point (¼, ¼, ¼) and at the film's own fixed lattice. r²SCAN found the structures, with the middle of a smooth cutoff at 330 eV in the searches and then at 540 eV. HSE06, DD-PBE0 and HISS are single points at those structures, at 510 eV. DD-PBE0 has 1/ε∞ = 0.279 of exact exchange, by the film's calculated ε∞, and HISS is a double range-separated hybrid. An even number of electrons was relaxed without spin, and then tested for a lower magnetic state in r²SCAN, but not in the hybrids. \"HSE06, relaxed\" is no single point, but has each structure converged again in HSE06. At each charge DFT relaxed starting structures about the site. Where a first round of those gave a form of the wanted sort, with an even number of electrons, a learned potential proposed more. The lowest form of that sort was taken, which needn't be the lowest in the cell. Where hops were searched, it then settled, step by step, into any lower minimum that it reaches with its charge kept, either over less than 0.2 eV or, if that minimum is no hop away, by a way no higher than its lowest hop. The film wasn't annealed about it. At +1 it's the ion F⁻ at the chosen O's site, or within 2.5 Å of it. At −1, r²SCAN searched for a form that traps two further electrons on metals, of which one lies within 4.2 Å of that site or of the ion. Where there is none, or the level (+1/−1) lies over the conduction edge, it's a shallow donor as far as this search shows, and any such trap is at most metastable. Its starts had the ion at or beside its site, so that form and level are for an ion that has had no time to diffuse away. Parting into a neutral vacancy and a distant ion is often lower, and is estimated apart, where both were calculated. That adds the vacancy's formation energy to that of the added ion that is its cell's lowest in r²SCAN, with no interaction or barrier. Charge 0 wasn't searched, since all three traps of one electron that we tested gave it to the band in a larger cell. A formation energy has the Fermi level at the same method's conduction edge, counts F from ½F₂ and O from ½O₂ at rest, and has Kumagai and Oba's correction for a charge's images. A level (q/q′) is the Fermi level at which those charges' lowest forms tie. Unless they say otherwise, levels are counted from the same method's conduction edge in the perfect cell, with its atoms at rest, so a positive one is in the band. The valence edge is that cell's highest filled level, and a level under it means that the holes would rather be in the band. Two charges' forms may lie at different places, and what is calculated from both then includes the energy of that move. The edges are from a 2×2×2 mesh through Γ. Electrons that spread over more than a quarter of the atoms are the band's, and give no value. Atoms' charges and spins, lengths and harmonic wavenumbers are r²SCAN's, the last with all but the defect's own atoms held. A free energy adds the ideal gases, those atoms' modes and an O₂'s spin states, less the chosen O's three modes for each O of the film that those atoms include or replace, and no other change in the film's vibrations or edges. To see whether the glass itself had relaxed, each of r²SCAN's forms was undone and relaxed, which can miss a gain. A form one hop away wasn't, and may include one. It's the end of a hop that was recorded, and others may end lower. In, Ga and Zn count as bonded to O, F or N within 2.65, 2.35 and 2.5 Å, and to Cl within 0.35 more. Two anions are bonded within 2.1 Å, or 2.3 with Cl. A metal's count of O leaves out an added O₂. Its bond to O is broken or made if it passes that length by 0.15 Å on both sides. Coordinates are in Å from the middle of the defect's anions, or from the O that has most of a lone hole, as are a form's distances to the chosen site and to other forms. The film's change leaves out any atom that is added or taken out, with its bonds.", "film's_making": "The film is modelled by 8 cubic, periodic and stoichiometric cells of 168 atoms, with no surface and no hydrogen of their own. A learned potential cooled each from a melt, at 270 K/ps from 1,900 to 700 K, at no pressure. r²SCAN relaxed the cells to zero pressure, though a cube keeps a shear stress of about 1 GPa, and aged them: it put a vacancy (neutral, and +2) or a proton at each O, or a hydride beside each metal atom, relaxed, undid that and relaxed again, and kept any form that was over 0.04 eV lower with no O–O or metal–metal bond. A wider search can still find lower ones. A sputtered or ALD film isn't made so, and its structure may differ.", "known_errors": "At 30 sites of ten such defects in three compositions, r²SCAN's search was repeated with up to twice the starts and other random shakes. Of their 55 forms, 51 kept their energy within 0.05 eV. The other four differed by 0.3 to 0.5 eV (20 to 35% of r²SCAN's mean gap), two each way, so a search can miss a lower form. The two that fell were among the five traps beside F or Cl, so the level (+1/−1) may well be too high, there by 0.15 eV. In cells four times as large, relaxed again in r²SCAN at the lower cutoff and with no new search, 55 formation energies moved by 0.13 eV, and 39 levels by 0.12 (root mean squares; both about 9% of that gap). Those of charged added O, of two holes and of two trapped electrons moved by up to 0.5. At the same structures, 16 r²SCAN levels differed in VASP by 0.04 eV, and 47 formation energies by 0.08 (root mean squares; 3 and 6% of that gap). From each method's conduction edge, 27 two-electron levels of added O, and of N, F or Cl in an O's place, lay on average 0.60 eV higher in r²SCAN than in the RPA with G₀W₀'s edge, and 0.42 higher in HSE06 (20 and 14% of G₀W₀'s gap). DD-PBE0's and HISS's differed from the RPA's by 2 and 4% of it (root mean squares).", "lab_check": "No energy or level of this defect in an amorphous film was compared with a measurement, so those and their trends with composition are unchecked. In crystals, the enthalpies of making ZnF₂ and GaF₃ from their metals' oxides and F₂, with O₂ given off, were compared with measured ones, at 298 K and with r²SCAN's harmonic modes. HSE06's were 2.5% off (0.05 eV for each F; a root mean square), within our bar of 0.2 eV, r²SCAN's and DD-PBE0's 3%, and HISS's 6%. In crystalline In₂O₃ and ZnO, r²SCAN's search found no form that traps further electrons. That agrees with measured films of In₂O₃ and (Mg,Zn)O, in which F is a shallow donor, though most of their F gives no carrier. HSE06's gap of amorphous InGaZnO₄ is 21% under measured ones, and DD-PBE0's and HISS's are 8 to 9% over.", "cell": {"atoms": "In24 Ga24 Zn24 O96", "side_Å": 12.91, "film's_density_g/cm³": 5.75}, "site": "cell 6, site 80 (In2Zn), an O that was chosen at random, apart from its cell's others", "that_O_in_the_perfect_film": {"its_metals_(and_how_many_O_each_has)": "Zn at 1.93 Å (4 O), In at 2.06 Å (5 O), In at 2.13 Å (6 O)", "Bader_charge_e": -1.26, "electron's_potential_energy_over_the_mean_at_O_eV": 0.93, "atoms_within_3.5_Å_of_it_xyz": "O 0.00 0.00 0.00; Zn -1.18 -1.28 0.82; In -0.21 2.04 0.23; In -0.73 -0.29 -1.98; O -1.58 1.69 -1.50; O 1.31 1.81 1.76; O -2.46 -1.11 -0.90; O 0.62 -1.17 2.76; O 0.83 0.89 -2.84; Ga 0.65 0.64 2.99; O -0.66 -3.12 0.40; Ga 2.03 1.81 -1.84; O 3.14 0.97 -0.57; O -0.01 -2.20 -2.56; O 1.26 3.13 -0.87"}, "cell's_gap_eV": {"r²SCAN": 1.33, "HSE06": 2.44, "DD-PBE0": 3.42, "HISS": 3.37, "HSE06, relaxed": 2.51}, "calculated_static_permittivity_in_the_correction": 12.3, "charges": [{"charge": "+1", "starting_structures": "22", "it_is": "a fluoride ion", "its_anions": [{"atom": "F", "its_metals_(and_how_many_O_each_has)": "Zn at 2.07 Å (3 O), In at 2.22 Å (4 O), In at 2.27 Å (5 O)", "Bader_charge_e": -0.79}], "from_the_chosen_site_Å": 0.05, "film's_change": {"furthest_move": "Zn by 0.21 Å"}, "atoms_within_3.5_Å_xyz": "F 0.00 0.00 0.00; Zn -1.29 -1.41 0.80; In -0.15 2.21 0.18; In -0.75 -0.27 -2.13; O -1.45 1.68 -1.47; O 1.29 1.72 1.64; O -2.37 -1.06 -0.90; O 0.61 -1.13 2.71; O 0.89 0.87 -2.82; Ga 0.65 0.67 2.99; O -0.56 -3.11 0.34; Ga 2.10 1.85 -1.88; O 0.02 -2.17 -2.58; O 3.17 0.98 -0.61", "its_own_atoms'_wavenumbers_cm⁻¹": [339, 310, 199], "formation_energy_eV": {"r²SCAN": -1.73, "HSE06": -1.54, "DD-PBE0": -1.15, "HISS": -1.26, "HSE06, relaxed": -1.49}, "of_which_the_images'_correction_in_r²SCAN_eV": 0.13, "to_add_for_a_free_energy_eV": {"against": "1 bar of F₂ and 0.2 bar of O₂", "100 °C": -0.07, "250 °C": -0.09, "400 °C": -0.12}}, {"charge": "−1", "starting_structures": "44, of which 30 shared their charge with a band, or had no bond to hold it", "it_is": "a fluoride ion, with two electrons trapped near it", "its_anions": [{"atom": "F", "its_metals_(and_how_many_O_each_has)": "Zn at 1.98 Å (3 O), In at 2.17 Å (5 O)", "Bader_charge_e": -0.79}], "trapped_electrons": {"of_the_highest_filled_level": "Ga with 3 O has 20% (and gains 0.68 e), In with 4 O has 12% (and gains 0.40 e)", "closest_of_those_metals": "Ga–In at 2.57 Å, against 3.05 in the perfect film"}, "from_the_chosen_site_Å": 0.18, "film's_change": {"furthest_move": "O by 1.78 Å", "move_over_0.5_Å": "2 O and 1 In", "bonds_broken": "1 Ga–O and 1 Zn–O", "bonds_made": "1 Ga–O and 1 Zn–O"}, "atoms_within_3.5_Å_xyz": "F 0.00 0.00 0.00; Zn -1.36 -1.22 0.78; In -0.78 -0.12 -2.02; O -2.48 -0.92 -0.90; O -1.56 1.82 -1.49; O 1.30 2.04 1.64; O 0.62 -0.93 2.74; In 0.19 2.99 -0.03; O -0.69 -2.97 0.38; O 0.82 0.96 -2.81; Ga 0.64 0.89 2.90; O -0.02 -2.05 -2.52; Ga 1.86 2.04 -1.74; O 3.10 1.10 -0.57", "its_own_atoms'_wavenumbers_cm⁻¹": [340, 324, 146], "trapped_electrons'_Kohn–Sham_level_from_the_conduction_edge_eV": {"r²SCAN": -0.49, "HSE06": -1.15, "DD-PBE0": -2.03, "HISS": -1.71, "HSE06, relaxed": -1.2}, "formation_energy_eV": {"r²SCAN": 0.67, "HSE06": 0.63, "DD-PBE0": 0.26, "HISS": 0.51, "HSE06, relaxed": 0.59}, "of_which_the_images'_correction_in_r²SCAN_eV": 0.09, "to_add_for_a_free_energy_eV": {"against": "1 bar of F₂ and 0.2 bar of O₂", "100 °C": -0.07}}], "between_the_charges'_forms_in_r²SCAN_Å": {"+1 and −1": 0.2}, "levels_from_the_conduction_edge_eV": {"(+1/−1)": {"r²SCAN": 1.2, "HSE06": 1.08, "DD-PBE0": 0.7, "HISS": 0.89, "HSE06, relaxed": 1.04}}, "stablest_of_these_charges_at_the_conduction_edge,_before_any_hop": {"r²SCAN": "+1", "HSE06": "+1", "DD-PBE0": "+1", "HISS": "+1", "HSE06, relaxed": "+1"}, "those_methods_agree_on_it": true, "formation_energy_of_this_site's_bare_vacancy,_before_any_settling_elsewhere,_by_charge_eV": {"+2": {"r²SCAN": 2.77, "HSE06": 3.02, "DD-PBE0": 3.89, "HISS": 4.01, "HSE06, relaxed": 3.11}, "0": {"r²SCAN": 3.42, "HSE06": 3.22, "DD-PBE0": 3.29, "HISS": 3.64, "HSE06, relaxed": 3.22}}, "energy_of_filling_it_from_½F₂,_with_electrons_at_the_conduction_edge_eV": {"from charge 0 to +1": {"r²SCAN": -5.15, "HSE06": -4.76, "DD-PBE0": -4.44, "HISS": -4.9, "HSE06, relaxed": -4.71}, "from charge +2 to +1": {"r²SCAN": -4.5, "HSE06": -4.56, "DD-PBE0": -5.04, "HISS": -5.27, "HSE06, relaxed": -4.6}}, "if_it_parts_into_that_vacancy_and_a_distant_ion": {"added_ions_compared_in_this_cell": 2, "formation_energy_of_the_lowest_at_−1_eV": {"r²SCAN": -3.17, "HSE06": -3.15, "DD-PBE0": -3.64, "HISS": -3.91, "HSE06, relaxed": -3.19}, "its_sum_with_the_neutral_vacancy's_eV": {"r²SCAN": 0.25, "HSE06": 0.07, "DD-PBE0": -0.35, "HISS": -0.27, "HSE06, relaxed": 0.04}, "that_sum_over_the_searched_form_at_−1_eV": {"r²SCAN": -0.42, "HSE06": -0.56, "DD-PBE0": -0.61, "HISS": -0.78, "HSE06, relaxed": -0.55}, "level_(+1/−1)_with_that_sum,_from_the_conduction_edge_eV": {"r²SCAN": 0.99, "HSE06": 0.8, "DD-PBE0": 0.4, "HISS": 0.5, "HSE06, relaxed": 0.76}}, "notes": ["At charge −1, in r²SCAN, the highest filled level lies within 0.55 eV of the conduction edge, so in a larger cell the band may take its electrons.", "In r²SCAN, HSE06, DD-PBE0, HISS and relaxed HSE06 it's a shallow donor here, unless the ion can leave its site behind, and this form at −1 is at most metastable."], "note_on_the_runs": "A run of rough relaxations has up to four, with the time of all and the steps of the longest.", "run_times": ["rough r²SCAN relaxations of a search, in our DFT code, 22 runs (168 atoms): 119 to 1,129 s each on 4 vCPUs (AMD EPYC, Intel Xeon).", "relaxations with a learned potential, and not DFT (168 atoms): 7 s on one shared H100.", "r²SCAN relaxation and single point, in our DFT code, 3 runs (168 atoms): 172 to 549 s each on 8 vCPUs (AMD EPYC, Intel Xeon).", "single points in HSE06, DD-PBE0, HISS, with the search for lower states, in our DFT code, 2 runs (168 atoms): 44 to 51 s each on one H100.", "HSE06 relaxation and single point, in our DFT code, 2 runs (168 atoms): 24 to 25 s each on one H100.", "r²SCAN force constants by finite differences, in our DFT code, 3 runs (168 atoms): 170 to 668 s each on 8 vCPUs (AMD EPYC, Intel Xeon).", "the molecule F₂ in each method, with its modes, in our DFT code (2 atoms): 166 s on 8 vCPUs (AMD EPYC).", "the molecule O₂ in each method, in our DFT code (2 atoms): 69 s on one H200.", "rough r²SCAN relaxations of a search, in our DFT code (168 atoms): 38 s on 8 vCPUs (AMD EPYC).", "single points in HSE06, DD-PBE0, HISS, with the search for lower states, in our DFT code (168 atoms): 51 s on one H200.", "HSE06 relaxation and single point, in our DFT code (168 atoms): 21 s on one H200.", "single points in r²SCAN, HSE06, DD-PBE0, HISS, with the search for lower states, in our DFT code (168 atoms): 133 s on one H200.", "single points in HSE06, with the search for lower states, in our DFT code (168 atoms): 43 s on one H200."]}